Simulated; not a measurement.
{"formula": "Ca2Cu3P4", "space_group": "Ibam", "property": "optical response and colour of a metal", "method": {"name": "r²SCAN", "program": "dft", "known_error": "In our tests on 21 metals, its reflectance near 633 nm missed the measured one by 4 percentage points in the median, but by 19 to 28 in copper, TiN and AuAl₂, and in an earlier test by 38 in VN."}, "notes": ["The spectrum is that of independent particles, without local fields or spin–orbit coupling. The free electrons' damping isn't calculated, but taken as 0.1 eV. The transitions between bands are smeared by 0.1 eV, and their lifetimes, which would smooth peaks and dips, are left out.", "A reflectance is a flat surface's at normal incidence, and the colour is that of its mirror reflection in daylight. They and ε are means over polarisations. The film is free-standing and has that mean ε, and the sunlight is AM1.5G. The sphere is far smaller than the wavelength, and a value for a range is a mean over photon energy.", "r²SCAN puts the filled d bands of Cu too high, so any transitions from them begin too low, in a true metal by some tenths of an eV.", "The lowest plasmon is taken as the first energy at which ε₁ rises through zero with an ε₂ under 2, or under 5 if that zero is sharp. The strongest peak of energy loss can lie far higher. Over 8 eV ε₁ often grazes zero, so the plasmon can be many eV wide, and another zero could have counted. Its energy hasn't been tested against measurement."], "structure": {"cell": {"a": 5.621, "b": 11.235, "c": 9.511}, "sites": [["Ca", "8j", 0.239, 0.3784, 0], ["Cu", "4a", 0, 0, 0.25], ["Cu", "8g", 0, 0.2504, 0.25], ["P", "16k", 0.2505, 0.3754, 0.3821]], "relaxed_in": "r²SCAN", "starting_structure": "a calculated one from the Open Quantum Materials Database"}, "values": {"unscreened_plasma_energy_of_free_electrons_eV": 3.34, "least_unscreened_plasma_energy_over_polarisations_eV": 3.02, "polarisation_of_plasmon_and_onset": "along c", "lowest_plasmon_eV": 16.04, "interband_onset_eV": null, "reflectance_percent": {"450 nm": 38, "550 nm": 38, "633 nm": 35, "650 nm": 35}, "permittivity_at_633_nm": {"ε1": 8.8, "ε2": 10}, "interband_ε2": {"0.5 eV": 16, "0.75 eV": 5.7, "1 eV": 3.5, "1.25 eV": 4.7, "1.5 eV": 7.3, "2 eV": 10, "3 eV": 9.2, "5 eV": 9.4}, "colour_CIELAB": {"L*": 68, "a*": -2, "b*": 0, "C*": 2}, "sunlight_absorbed_by_an_opaque_piece_percent": 61, "daylight_through_a_10_nm_film_percent": 36, "width_of_hyperbolic_range_eV": 0.0, "absorption_of_a_small_sphere_in_water_um2_per_um3": {"400 to 700 nm": 10, "700 to 1350 nm": 9.0}, "mean_interband_ε2_from_800_to_2500_nm": 6.0}, "ground_state": {"method": "r²SCAN", "program": "dft", "energy_above_hull_meV_per_atom": 0, "magnetic_order": "none"}, "notes_on_the_results": {"notes": ["The free electrons' plasma energy is 3.34 eV (3.2 along a, 3.0 along b and 3.7 along c). The plasmon is given for light polarised along c, where the crystal conducts best. That polarisation's ε₁ first rises through zero at 0.88 eV, but with an ε₂ of 6.7 that is too damped to count as a plasmon. The lowest zero that is sharp, or has little loss, is the plasmon at 16.04 eV.", "Up to 8 eV, the mean ε₂ of the transitions between bands has local peaks of 12 at 2.3 eV and 12 at 3.6 eV. For light polarised along c, the ε₂ of the transitions between bands is already over 1 at 0.3 eV, the lowest energy that is looked at, so no onset is given. A clear window, in which it stays under 1 just above the plasmon, is looked for only where the plasmon lies under 5 eV.", "At 633 nm, by axis, ε is 8.2 + 4.4i along a, 8.4 + 4.8i along b and 9.7 + 22i along c. Depending on the polarisation, it reflects 27% along a, 28% along b and 51% along c, a contrast of 24 points.", "Between 0.5 and 5 eV, a small sphere of it in water absorbs with its most prominent peak at 1.02 eV, where its cross-section for each volume is 19 μm² per μm³ and ε is −3.1 + 3.8i for the polarisation that absorbs most. By 5 eV that cross-section has risen further, to 48. The sphere's plasmon needs ε₁ near −3.5 and a small ε₂.", "From 3.60 eV to 4.55 eV, ε₁ is negative for one polarisation and positive for another, and that is the widest of several such stretches. But to count as hyperbolic it has to be larger in size than ε₂ in both, and no such range is 0.05 eV wide. Within that stretch it comes nearest at 3.96 eV, where ε is 4.8 + 11i along a, 4.2 + 11i along b and −2.3 + 9.7i along c."]}, "run_times": {"this_property": ["r²SCAN single point with independent-particle optics (18 atoms, 256 k-points, 128-point k-mesh for the optics, 208 bands, k·p interpolation between the k-points): 75 s on 16 vCPUs (AMD EPYC)."]}}